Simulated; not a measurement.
{"material": "amorphous SiO₂/largely crystalline HfO₂ with an oxide layer of Ag, at 10.9×10¹⁴ cations/cm²", "family": "thinner and thicker dipole layers between amorphous silica and largely crystalline hafnia", "design": {"dopant": "Ag", "codopant": null, "share": 50, "cations": 12}, "added_cations_1e14_per_cm2": {"Ag": 10.88}, "method": "Learned potentials made this structure. NEP89 quenched the two films, and PET-MAD relaxed them, and then, with every mass set to 25 u, melted the middle of the stack at 5000 K, held it at 3200 K for 4.5 ps, cooled it to 1400 K in 9 ps and then to 100 K, and relaxed it. r²SCAN at 500 eV (PAW, Γ point, dipole correction) then relaxed it for up to 12 steps, towards 0.12 eV/Å. Atoms tagged 0 stayed where the potentials put them, and those tagged 2 moved as one body. The undoped stacks' and crystalline oxides' values were calculated beforehand in the DFT code, with the same PAW files. A threshold shift is the vacuum step of a blank, which is the same stack with a layer of HfO₂, less this stack's. The blank's layer has as many cations as this one. What HSE06 adds to the blank is taken from a blank with eight. No cell was tested for whether bonds still join the silica to the hafnia.", "check_against_measurements": "At this dose the method failed its check. With La, Al and Y, mean shifts from the blank were 0.37 V off, where predicting no shift gives 0.29, though the three came out in the measured order. From the stack with no layer, which wasn't the check's zero, they were 0.20 V off. The measured values were interpolated or scaled from other doses, and the other elements and quantities are unchecked at this one. No measured shift was compared for Ag.", "limits": "There is no silicon channel, gate metal or fixed charge, and the layer was put at the interface by hand. The potentials have no explicit long-range electrostatics. PET-MAD's energies favour large dipoles more than r²SCAN's do, so it probably exaggerates differences between layers. The slab's free faces can set its gap. The melt's height is fixed by an assumed volume for each oxide, which the added thickness mostly repeats.", "note": "This is one small glass. Its step scatters from glass to glass by 0.6 to 1.2 V, depending on the layer, so only the mean of many is a prediction. A state's shares are as the DFT code divides it among the atoms, and another division would give other shares.", "zero_of_the_shifts": "The blank only adds HfO₂ to HfO₂, which should shift nothing, yet its vacuum step lies 0.41 ± 0.05 V from that of the stack with no layer, for an unknown cause. So the zero of these shifts is unsure by about that much, and those from the blank were mostly more negative than the measured ones.", "threshold_shift_of_all_cells_V": {"mean": -1.134, "standard_error": 0.082, "cells": 111, "mean_from_the_stack_with_no_layer": -0.73}, "left_out_of_the_mean_because": "the gap was under 0.2 eV", "r2SCAN": {"vacuum_step_hafnia_less_silica_eV": -0.507, "slab_gap_eV": 0.128, "highest_filled_state_shares": {"O": 0.41, "Si": 0.02, "Hf": 0.01, "Ag": 0.56}, "lowest_empty_state_shares": {"O": 0.31, "Si": 0.01, "Hf": 0.02, "Ag": 0.66}, "threshold_shift_V": -1.371, "largest_force_left_eV_per_angstrom": 0.068, "dopants": {"Ag": {"effective_coordination_number": 2.66, "oxygen_bond_angstrom": 2.253, "share_of_its_oxygens_on_Si": 0.5, "share_of_its_oxygens_on_Hf": 0.65}}, "Si_O_Si_bridges": 42, "oxygens_on_one_Si": 12, "O_O_bonds": 0}, "structure_from_the_learned_potentials": {"cell_angstrom": [10.5, 10.5, 29.0], "elements": "O O O O O O Si O O O O Si O Si O O O O O O Si Si O O O Si O O Si Si O O Si O O O Si Si O O O Si O Si O Si O O O O O Si Si Si O O Si Si O Si O Si O Si O O O Si O O O Si O O O Hf O O O Hf Hf Hf O O O Hf Hf O O O O O O O O O O O Hf O O Hf O Hf O Hf O O Hf Hf O O Hf O O Hf Hf Hf O O O O O Hf Hf Hf O O O O O O Hf O O O Hf Hf O O Hf Hf O O Ag Ag O O O Ag O O Ag Ag Ag Ag Ag Ag Ag O Ag Ag", "tags": "100011010110110101000100011010111101001101001011100110001101101100100010121122221211212212122221111112212112212121122112222121111212211211122212111111111111111111", "positions_angstrom": [[0.013, 5.132, 12.794], [0.661, 9.747, 8.015], [6.392, 0.08, 5.751], [7.056, 6.276, 7.64], [1.048, 1.247, 12.553], [6.708, 4.488, 9.705], [3.548, 4.322, 8.262], [0.076, 9.31, 11.956], [1.014, 5.761, 5.393], [2.013, 8.887, 10.281], [8.892, 6.654, 14.285], [2.032, 4.522, 5.692], [4.16, 6.964, 11.594], [7.034, 9.362, 9.738], [0.21, 8.219, 5.897], [8.591, 2.102, 9.31], [8.786, 9.761, 6.74], [3.767, 5.311, 9.529], [6.623, 9.384, 8.165], [3.448, 2.837, 8.91], [7.683, 5.137, 8.571], [5.221, 8.162, 11.932], [4.848, 4.446, 7.293], [6.923, 8.059, 5.815], [3.56, 4.6, 5.04], [10.377, 5.844, 9.322], [5.208, 4.572, 11.746], [0.083, 6.417, 7.804], [1.615, 10.094, 9.255], [8.781, 2.547, 7.765], [8.507, 8.937, 10.055], [2.548, 4.946, 11.838], [0.975, 8.115, 11.286], [4.554, 9.458, 12.628], [0.452, 0.403, 5.637], [2.215, 5.472, 14.331], [10.4, 6.648, 6.194], [6.131, 1.59, 6.318], [0.602, 4.483, 9.588], [1.582, 7.32, 12.556], [1.228, 3.154, 5.243], [3.915, 0.539, 18.867], [7.602, 1.926, 6.877], [0.953, 1.858, 6.204], [9.052, 1.002, 11.658], [5.069, 4.354, 5.686], [8.757, 5.833, 9.557], [5.892, 8.48, 10.497], [7.051, 2.643, 11.487], [2.431, 1.623, 6.813], [10.278, 2.245, 7.258], [0.058, 0.409, 11.595], [7.905, 1.512, 10.639], [3.51, 1.493, 8.005], [5.62, 2.829, 5.366], [5.017, 1.381, 7.471], [9.009, 5.214, 13.486], [6.752, 4.247, 11.322], [8.871, 6.285, 5.708], [3.937, 5.44, 11.136], [0.694, 0.632, 10.096], [7.275, 6.494, 6.049], [7.864, 4.968, 12.295], [1.552, 5.727, 12.91], [2.263, 4.556, 7.303], [8.531, 4.134, 7.633], [6.77, 0.413, 10.334], [10.399, 9.663, 6.57], [6.222, 5.468, 5.294], [3.064, 0.186, 8.814], [0.254, 7.028, 10.387], [7.186, 9.444, 6.63], [5.842, 3.866, 18.14], [3.961, 10.25, 23.948], [2.057, 4.112, 18.038], [9.054, 7.88, 19.777], [9.198, 2.603, 21.946], [7.458, 7.81, 23.902], [7.463, 10.252, 23.951], [5.709, 3.851, 23.53], [2.008, 4.222, 15.882], [7.46, 1.192, 22.426], [4.703, 9.289, 16.845], [5.454, 0.989, 18.408], [3.959, 2.557, 23.898], [3.011, 8.282, 17.406], [3.964, 6.437, 22.425], [9.211, 0.073, 22.137], [0.422, 4.025, 19.903], [3.958, 5.0, 23.956], [0.504, 1.524, 20.26], [2.204, 2.597, 21.945], [0.464, 4.997, 23.96], [9.206, 7.851, 21.945], [5.713, 0.074, 22.133], [7.4, 1.245, 20.224], [7.41, 9.513, 16.707], [2.443, 6.612, 18.492], [2.13, 2.803, 19.74], [7.746, 6.423, 20.31], [1.619, 2.535, 15.102], [5.713, 9.102, 23.523], [5.706, 2.6, 21.942], [6.146, 7.99, 17.473], [7.459, 5.002, 23.96], [9.264, 2.766, 19.731], [0.537, 5.533, 16.496], [0.454, 2.555, 23.901], [9.208, 3.852, 23.535], [7.226, 5.269, 18.78], [5.712, 5.321, 22.141], [3.956, 1.322, 20.338], [7.46, 6.44, 22.43], [5.479, 6.429, 18.846], [4.292, 6.828, 16.666], [2.214, 9.099, 23.523], [0.464, 6.434, 22.428], [7.775, 0.069, 18.463], [2.72, 1.451, 18.224], [2.22, 7.846, 21.938], [7.453, 2.559, 23.903], [3.968, 7.808, 23.896], [9.212, 5.325, 22.148], [4.064, 5.141, 18.079], [3.96, 1.188, 22.423], [0.592, 5.638, 18.627], [0.295, 6.814, 20.287], [3.962, 4.227, 16.261], [3.946, 3.88, 19.839], [0.469, 7.805, 23.895], [1.631, 9.137, 16.402], [2.212, 5.319, 22.138], [9.211, 9.104, 23.528], [7.092, 8.699, 19.111], [7.456, 3.747, 20.111], [0.462, 10.246, 23.954], [9.068, 5.734, 16.21], [5.737, 2.644, 19.819], [8.873, 4.261, 14.799], [2.209, 0.071, 22.134], [0.46, 1.187, 22.428], [2.21, 3.851, 23.531], [9.451, 9.746, 19.234], [5.713, 7.85, 21.938], [5.648, 1.134, 12.745], [3.561, 2.202, 14.098], [9.591, 7.027, 18.026], [8.974, 1.655, 18.12], [6.3, 7.569, 13.021], [5.034, 6.836, 14.664], [3.432, 9.505, 19.037], [9.036, 4.516, 18.065], [2.81, 0.078, 12.539], [1.656, 0.491, 15.474], [0.968, 3.068, 11.119], [4.797, 10.371, 14.988], [1.424, 9.108, 20.164], [7.256, 8.694, 14.684], [8.42, 7.592, 11.787], [7.245, 6.343, 16.881], [5.292, 2.335, 16.226], [0.564, 0.153, 17.938]]}, "structure_after_r2SCAN": {"cell_angstrom": [10.5, 10.5, 29.0], "elements": "O O O O O O Si O O O O Si O Si O O O O O O Si Si O O O Si O O Si Si O O Si O O O Si Si O O O Si O Si O Si O O O O O Si Si Si O O Si Si O Si O Si O Si O O O Si O O O Si O O O Hf O O O Hf Hf Hf O O O Hf Hf O O O O O O O O O O O Hf O O Hf O Hf O Hf O O Hf Hf O O Hf O O Hf Hf Hf O O O O O Hf Hf Hf O O O O O O Hf O O O Hf Hf O O Hf Hf O O Ag Ag O O O Ag O O Ag Ag Ag Ag Ag Ag Ag O Ag Ag", "tags": "100011010110110101000100011010111101001101001011100110001101101100100010121122221211212212122221111112212112212121122112222121111212211211122212111111111111111111", "positions_angstrom": [[-0.038, 5.17, 12.731], [0.661, 9.747, 8.015], [6.392, 0.08, 5.751], [7.056, 6.276, 7.64], [0.907, 1.35, 12.512], [6.66, 4.481, 9.661], [3.548, 4.322, 8.262], [0.062, 9.38, 11.928], [1.014, 5.761, 5.393], [2.002, 8.925, 10.284], [8.782, 6.742, 14.081], [2.032, 4.522, 5.692], [4.064, 6.991, 11.557], [6.956, 9.357, 9.745], [0.21, 8.219, 5.897], [8.576, 2.117, 9.313], [8.786, 9.761, 6.74], [3.732, 5.332, 9.512], [6.623, 9.384, 8.165], [3.448, 2.837, 8.91], [7.683, 5.137, 8.571], [5.081, 8.22, 11.87], [4.848, 4.446, 7.293], [6.923, 8.059, 5.815], [3.56, 4.6, 5.04], [10.355, 5.876, 9.324], [5.139, 4.576, 11.718], [0.083, 6.417, 7.804], [1.608, 10.113, 9.244], [8.781, 2.547, 7.765], [8.389, 8.91, 10.196], [2.505, 4.962, 11.841], [0.923, 8.162, 11.246], [4.375, 9.542, 12.518], [0.452, 0.403, 5.637], [2.145, 5.596, 14.289], [10.4, 6.648, 6.194], [6.131, 1.59, 6.318], [0.625, 4.541, 9.62], [1.521, 7.369, 12.512], [1.228, 3.154, 5.243], [3.651, 0.658, 18.71], [7.602, 1.926, 6.877], [0.953, 1.858, 6.204], [8.95, 0.988, 11.629], [5.069, 4.354, 5.686], [8.747, 5.807, 9.567], [5.734, 8.55, 10.442], [6.93, 2.631, 11.45], [2.431, 1.623, 6.813], [10.278, 2.245, 7.258], [-0.025, 0.464, 11.536], [7.834, 1.53, 10.604], [3.51, 1.493, 8.005], [5.62, 2.829, 5.366], [5.017, 1.381, 7.471], [8.938, 5.263, 13.378], [6.681, 4.252, 11.272], [8.871, 6.285, 5.708], [3.875, 5.461, 11.114], [0.66, 0.652, 10.06], [7.275, 6.494, 6.049], [7.805, 4.959, 12.205], [1.483, 5.783, 12.862], [2.263, 4.556, 7.303], [8.531, 4.134, 7.633], [6.696, 0.44, 10.263], [10.399, 9.663, 6.57], [6.222, 5.468, 5.294], [3.064, 0.186, 8.814], [0.201, 7.107, 10.333], [7.186, 9.444, 6.63], [5.592, 4.011, 18.004], [3.712, 10.383, 23.775], [1.84, 4.245, 17.884], [8.819, 8.006, 19.631], [8.948, 2.736, 21.773], [7.208, 7.942, 23.729], [7.214, 10.385, 23.777], [5.459, 3.984, 23.357], [1.783, 4.319, 15.781], [7.21, 1.325, 22.252], [4.445, 9.394, 16.637], [5.181, 1.114, 18.211], [3.709, 2.69, 23.724], [2.754, 8.412, 17.242], [3.714, 6.57, 22.251], [8.961, 0.206, 21.963], [0.173, 4.151, 19.718], [3.708, 5.133, 23.783], [0.267, 1.647, 20.073], [1.954, 2.73, 21.772], [0.214, 5.13, 23.787], [8.956, 7.984, 21.772], [5.463, 0.207, 21.96], [7.138, 1.373, 20.028], [7.146, 9.692, 16.539], [2.208, 6.758, 18.352], [1.88, 2.929, 19.598], [7.513, 6.551, 20.122], [1.521, 2.668, 14.85], [5.463, 9.235, 23.349], [5.457, 2.733, 21.769], [5.893, 8.112, 17.328], [7.209, 5.134, 23.787], [9.035, 2.895, 19.57], [0.342, 5.68, 16.338], [0.204, 2.688, 23.728], [8.958, 3.984, 23.362], [6.999, 5.394, 18.611], [5.462, 5.454, 21.967], [3.709, 1.443, 20.161], [7.211, 6.573, 22.257], [5.257, 6.564, 18.678], [4.026, 6.94, 16.54], [1.965, 9.232, 23.35], [0.215, 6.567, 22.254], [7.541, 0.208, 18.314], [2.469, 1.574, 18.052], [1.97, 7.979, 21.765], [7.203, 2.691, 23.73], [3.718, 7.94, 23.723], [8.962, 5.457, 21.975], [3.84, 5.272, 17.95], [3.711, 1.321, 22.25], [0.376, 5.791, 18.482], [0.057, 6.944, 20.119], [3.754, 4.336, 16.113], [3.7, 4.006, 19.69], [0.219, 7.938, 23.721], [1.416, 9.348, 16.218], [1.962, 5.452, 21.964], [8.962, 9.236, 23.355], [6.865, 8.838, 18.932], [7.225, 3.877, 19.94], [0.212, 10.379, 23.78], [8.87, 5.882, 16.087], [5.499, 2.785, 19.672], [8.766, 4.359, 14.708], [1.959, 0.204, 21.961], [0.21, 1.32, 22.254], [1.96, 3.983, 23.357], [9.21, 9.875, 19.079], [5.464, 7.982, 21.765], [5.345, 1.065, 12.223], [3.415, 2.552, 13.693], [9.376, 7.158, 17.859], [8.778, 1.77, 17.947], [6.125, 7.702, 13.001], [4.809, 6.82, 14.559], [3.195, 9.616, 18.863], [8.79, 4.647, 17.86], [2.657, 0.188, 12.466], [1.623, 0.692, 15.339], [0.911, 3.11, 11.113], [4.392, 10.5, 14.777], [1.137, 9.323, 20.009], [6.872, 8.988, 14.573], [8.409, 7.941, 12.132], [7.031, 6.524, 16.702], [4.674, 2.354, 16.288], [0.235, 0.276, 17.681]]}, "run_times": ["melt and quench of 2 cells with the learned potential PET-MAD, 64 runs (162 atoms): 2,714 to 6,648 s each on 4 vCPUs (AMD EPYC, Intel Xeon).", "r²SCAN relaxation, 126 runs (162 atoms): 126 to 1,139 s each on 16 vCPUs (AMD EPYC, Intel Xeon).", "HSE06 single point, 3 runs (162 atoms): 479 to 527 s each on 16 vCPUs (AMD EPYC)."]}